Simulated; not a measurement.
{"formula": "SrYPdSe3", "space_group": "Cmcm", "property": "relaxed structure and formation energy", "method": {"name": "r²SCAN", "program": "dft", "known_error": "On compounds other than oxides and halides in our tests, it missed measured formation enthalpies by 0.06 eV per atom and volumes by 1.6% on average. Its competing phases and elements may have used any of our builds. Put on one zero, their energies agreed within 0.13 meV per atom in nine of ten, but about one magnetic run in fifty ended in another state."}, "notes": ["A learned potential took the relaxation's first steps, and DFT finished it. No distortion of lower symmetry was looked for, except any that an order of spins or orbitals brings, so the crystal may be unstable against one.", "The hull is built from a list of measured and predicted phases of these elements, in the same method. Most of those were relaxed by a learned potential and then loosely by DFT, which in a few left the potential's cell as it was.", "In our tests the cohesive energies of 22 transition metals missed by 0.4 eV per atom on average, and a compound carries its elements' errors in proportion.", "The states at the Fermi level are averaged over about 0.1 eV.", "A label such as Se1 counts that element's sites, in the structure's order.", "Our list of phases has no other structure of this formula, so none was compared."], "values": {"formation_energy_eV_per_atom": -1.699, "energy_above_hull_meV_per_atom": 92, "cohesive_energy_eV_per_atom": 4.63, "band_gap_eV": 0.0, "states_at_fermi_level_per_eV_per_atom": 0.64, "unenhanced_sommerfeld_coefficient_mJ_per_K2_per_mol_of_atoms": 1.51, "density_g_per_cm3": 5.81, "volume_Å3_per_atom": 24.76, "magnetic_order": "none", "dimensions_of_bonding": 3, "is_polar": false, "nearest_neighbours_Å": {"Pd–Se": 2.51, "Y–Se": 2.89, "Sr–Se": 3.13}, "neighbours": {"Sr": "8 Se (2 at 3.13, 4 at 3.17 and 2 at 3.66 Å)", "Y": "6 Se (2 at 2.89 and 4 at 2.90 Å) and 4 Pd at 3.33 Å [YSe₆ octahedron, angles 86 to 94°]", "Pd": "4 Se (2 at 2.51 and 2 at 2.59 Å) and 4 Y at 3.33 Å [PdSe₄ tetrahedron, angles 99 to 113°]", "Se1": "2 Pd at 2.51 Å (107° apart), 2 Y at 2.89 Å and 2 Sr at 3.13 Å", "Se2": "1 Pd at 2.59 Å, 2 Y at 2.90 Å and 3 Sr (2 at 3.17 and 1 at 3.66 Å)"}, "shortest_distances_of_other_pairs_Å": {"Sr–Pd": 3.71}, "lowest_mixture_of_other_formulas": [{"formula": "SrY2Se4", "space_group": "Pnma", "share_of_atoms": 0.583, "formation_energy_eV_per_atom": -2.273, "structure_is_from": "the Materials Project"}, {"formula": "Pd7Se4", "space_group": "P2_12_12", "share_of_atoms": 0.204, "formation_energy_eV_per_atom": -0.302, "structure_is_from": "the Materials Project"}, {"formula": "SrSe", "space_group": "Fm-3m", "share_of_atoms": 0.167, "formation_energy_eV_per_atom": -2.376, "structure_is_from": "the Materials Project"}, {"formula": "Pd4Se", "space_group": "P-42_1c", "share_of_atoms": 0.046, "formation_energy_eV_per_atom": -0.174, "structure_is_from": "the Materials Project"}], "energy_above_that_mixture_meV_per_atom": 92}, "structure": {"cell": {"a": 4.047, "b": 13.97, "c": 10.51}, "sites": [["Sr", "4c", 0, 0.2431, 0.25], ["Y", "4a", 0, 0, 0], ["Pd", "4c", 0, 0.5209, 0.25], ["Se", "4c", 0, 0.914, 0.25], ["Se", "8f", 0, 0.3594, 0.5623]], "relaxed_in": "r²SCAN", "before_relaxation": {"source": "a calculated one from the Open Quantum Materials Database", "space_group": "Cmcm", "cell": {"a": 4.033, "b": 14.136, "c": 10.455}, "sites": [["Sr", "4c", 0, 0.2421, 0.25], ["Y", "4a", 0, 0, 0], ["Pd", "4c", 0, 0.5222, 0.25], ["Se", "4c", 0, 0.9132, 0.25], ["Se", "8f", 0, 0.359, 0.5611]]}}, "notes_on_the_results": {"notes": ["Through its 8 Se, Sr shares faces with 2 Sr, edges with 4 Sr, 6 Y and 3 Pd, and corners with 4 Y and 4 Pd. Through its 6 Se, Y shares edges with 6 Sr, 2 Y and 4 Pd, and corners with 4 Sr and 2 Y (Y–Se–Y 131°). Through its 4 Se, Pd shares edges with 3 Sr and 4 Y, and corners with 4 Sr and 2 Pd (Pd–Se–Pd 107°).", "The formation energy is relative to fcc Sr (ferromagnetic in r²SCAN, unlike the real metal; the moments lower that metal by about 8 meV per Sr atom), hcp Y (ferromagnetic in r²SCAN, unlike the real metal; the moments lower that metal by about 40 meV per Y atom), fcc Pd (ferromagnetic in r²SCAN, unlike the real metal; the moments lower that metal by about 10 meV per Pd atom) and trigonal Se.", "Weak moments appear on a coarse mesh of k-points, but not on the finest."]}, "run_times": {"relaxation_and_ground_state": ["The learned potential PET-MAD, first guess at the structure, which DFT may not use (12 atoms): 14 s on 4 vCPUs (AMD EPYC).", "r²SCAN single point, 5 runs (12 atoms): from 19 s (120 k-points, light settings) to 50 s (120 k-points, spin-polarised, light settings) on 4 vCPUs (Intel Xeon), summing to 2.9 min.", "r²SCAN single point, 7 runs (spin-polarised): from 10 s (12 atoms, 144 k-points, light settings) to 1.9 min (24 atoms, 72 k-points, light settings) on 16 vCPUs, summing to 5.4 min.", "r²SCAN relaxation (12 atoms, 144 k-points, spin-polarised, 5 steps): 44 s on 16 vCPUs (Intel Xeon).", "r²SCAN single point with band energies (12 atoms, 160 k-points, bands at 160 k-points): 28 s on 16 vCPUs (Intel Xeon).", "Together these used 2.0 vCPU-hours."]}}